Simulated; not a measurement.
{"formula": "NiAl3", "space_group": "Pnma", "property": "pair of antisites", "of": {"defect": "Al and Ni on each other's sites", "charge": 0}, "method": {"name": "r²SCAN supercell, relaxed in a fixed cell", "program": "dft", "known_error": "It wasn't checked against measurement; in seven tests a larger cell changed it by up to 0.34 eV, and may change it by more where the two atoms aren't neighbours or leave their sites."}, "notes": ["Two nearby atoms of unlike elements, from among Al and Ni, were exchanged in a supercell of 64 atoms that repeats every 9.8 Å, and all atoms were relaxed in the fixed cell.", "An element's sites are numbered in the order in which the structure lists them."], "structure": {"cell": {"a": 6.587, "b": 7.306, "c": 4.761}, "sites": [["Ni", "4c", 0.1297, 0.25, 0.0559], ["Al", "4c", 0.4902, 0.25, 0.9159], ["Al", "8d", 0.1707, 0.5568, 0.8657]], "relaxed_in": "r²SCAN", "starting_structure": "a calculated one from the Materials Project"}, "values": {"energy_to_exchange_two_nearby_atoms_eV": 2.29}, "ground_state": {"method": "r²SCAN", "program": "dft", "energy_above_hull_meV_per_atom": 0, "magnetic_order": "none"}, "notes_on_the_results": {"notes": ["The cheapest pair is Al2–Ni (2.46 Å), whose exchange takes 2.29 eV.", "The mean distance to the atoms that were nearest to each site goes from 2.51 to 2.55 Å with Ni on Al2's site and from 2.47 to 2.58 Å with Al on Ni's site.", "A learned potential (PET-OMat) gave DFT its first guesses, and found no other low minimum by pushing the atoms around this pair, leaving aside any in which it goes back. Also relaxed: Al2–Ni (2.43 Å), 0.04 eV higher; Al1–Ni (2.43 Å) from a pushed guess, 0.27 eV higher; Al1–Ni (2.43 Å) from its first guess, 0.37 eV higher; Al1–Ni (2.47 Å), 0.38 eV higher; Al1–Ni (2.68 Å), 0.71 eV higher."]}, "run_times": {"this_property": ["The learned potential PET-OMat, relaxations of a supercell with an antisite pair (64 atoms, 5 defect positions): 39 s on 16 vCPUs (AMD EPYC).", "r²SCAN relaxation in a fixed cell, 7 runs (64 atoms, 16 k-points): from 93 s (4 steps) to 6.1 min (6 steps) on 16 vCPUs, summing to 23 min.", "r²SCAN single point, 15 runs: from 21 s (16 atoms, 756 k-points) to 10 min (64 atoms, 189 k-points) on 16 vCPUs, summing to 49 min.", "r²SCAN single point (16 atoms, 64 k-points): 6 s on 4 vCPUs (AMD EPYC).", "Together these used 19 vCPU-hours.", "Its runs, timed or not, include those on the perfect crystal."]}}